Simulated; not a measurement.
{"material": "amorphous SiO₂/largely crystalline HfO₂ with an oxide layer of 50% B and 50% Ca, at 10.9×10¹⁴ cations/cm²", "family": "thinner and thicker dipole layers between amorphous silica and largely crystalline hafnia", "design": {"dopant": "B", "codopant": "Ca", "share": 50, "cations": 12}, "added_cations_1e14_per_cm2": {"B": 5.44, "Ca": 5.44}, "method": "Learned potentials made this structure. NEP89 quenched the two films, and PET-MAD relaxed them, and then, with every mass set to 25 u, melted the middle of the stack at 5000 K, held it at 3200 K for 4.5 ps, cooled it to 1400 K in 9 ps and then to 100 K, and relaxed it. r²SCAN at 500 eV (PAW, Γ point, dipole correction) then relaxed it for up to 12 steps, towards 0.12 eV/Å. Atoms tagged 0 stayed where the potentials put them, and those tagged 2 moved as one body. The undoped stacks' and crystalline oxides' values were calculated beforehand in the DFT code, with the same PAW files. A threshold shift is the vacuum step of a blank, which is the same stack with a layer of HfO₂, less this stack's. The blank's layer has as many cations as this one. What HSE06 adds to the blank is taken from a blank with eight. No cell was tested for whether bonds still join the silica to the hafnia.", "check_against_measurements": "At this dose the method failed its check. With La, Al and Y, mean shifts from the blank were 0.37 V off, where predicting no shift gives 0.29, though the three came out in the measured order. From the stack with no layer, which wasn't the check's zero, they were 0.20 V off. The measured values were interpolated or scaled from other doses, and the other elements and quantities are unchecked at this one. No measured shift was compared for B. No measured shift was compared for Ca.", "limits": "There is no silicon channel, gate metal or fixed charge, and the layer was put at the interface by hand. The potentials have no explicit long-range electrostatics. PET-MAD's energies favour large dipoles more than r²SCAN's do, so it probably exaggerates differences between layers. The slab's free faces can set its gap. The melt's height is fixed by an assumed volume for each oxide, which the added thickness mostly repeats.", "note": "This is one small glass. Its step scatters from glass to glass by 0.6 to 1.2 V, depending on the layer, so only the mean of many is a prediction. A state's shares are as the DFT code divides it among the atoms, and another division would give other shares.", "zero_of_the_shifts": "The blank only adds HfO₂ to HfO₂, which should shift nothing, yet its vacuum step lies 0.41 ± 0.05 V from that of the stack with no layer, for an unknown cause. So the zero of these shifts is unsure by about that much, and those from the blank were mostly more negative than the measured ones.", "threshold_shift_of_all_cells_V": {"mean": -0.853, "standard_error": 0.074, "cells": 128, "mean_from_the_stack_with_no_layer": -0.443}, "r2SCAN": {"vacuum_step_hafnia_less_silica_eV": 0.327, "slab_gap_eV": 3.758, "highest_filled_state_shares": {"Si": 0.0, "O": 0.93, "Hf": 0.03, "Ca": 0.04, "B": 0.01}, "lowest_empty_state_shares": {"Si": 0.23, "O": 0.72, "Hf": 0.0, "Ca": 0.03, "B": 0.02}, "threshold_shift_V": -2.014, "largest_force_left_eV_per_angstrom": 0.084, "dopants": {"B": {"effective_coordination_number": 2.72, "oxygen_bond_angstrom": 1.353, "share_of_its_oxygens_on_Si": 0.18, "share_of_its_oxygens_on_Hf": 0.41}, "Ca": {"effective_coordination_number": 4.91, "oxygen_bond_angstrom": 2.338, "share_of_its_oxygens_on_Si": 0.32, "share_of_its_oxygens_on_Hf": 0.45}}, "Si_O_Si_bridges": 45, "oxygens_on_one_Si": 6, "O_O_bonds": 0}, "structure_from_the_learned_potentials": {"cell_angstrom": [10.5, 10.5, 30.0], "elements": "Si O Si O O O O O O Si O O O O Si Si O Si O Si O O O O Si O Si Si O O Si O O Si Si Si O O O Si O Si O O O Si Si Si Si O O O O O O O O O O O Si Si O O Si O O Si O O O O Hf O O O O O O O O O O O Hf Hf Hf O Hf O O O O O Hf Hf O O Hf O Hf O O O Hf O O O O Hf Hf O O Hf O O O O Hf Hf O O Hf Hf O O Hf O O Hf O O O Hf Hf O O O Hf O Hf O Hf O Ca Ca O O Ca O O O Ca B O O O Ca B B O O B O B O Ca O O B O", "tags": "111010101100101011100001100001100000100110101101111001101110001000011100111121222112111212221112212122221211222122212111211211122111122112212222111111111111111111111111111", "positions_angstrom": [[4.895, 9.706, 11.648], [10.458, 1.105, 10.603], [2.297, 8.688, 11.639], [9.895, 1.526, 6.352], [6.437, 2.781, 12.809], [2.95, 8.216, 5.63], [3.719, 8.866, 12.44], [3.954, 6.67, 9.054], [8.444, 6.581, 15.797], [0.054, 0.397, 12.086], [7.539, 0.433, 5.583], [5.524, 9.154, 5.555], [9.569, 8.603, 18.89], [8.316, 4.594, 7.995], [7.804, 9.516, 11.665], [4.426, 3.384, 8.878], [3.489, 2.788, 12.826], [7.212, 4.609, 9.145], [2.167, 2.299, 10.595], [0.412, 2.685, 6.895], [1.203, 8.597, 7.541], [1.874, 0.763, 8.519], [1.94, 2.366, 6.478], [7.366, 6.08, 9.858], [8.139, 6.376, 11.261], [10.326, 4.081, 6.33], [7.068, 9.426, 6.025], [8.041, 10.284, 8.625], [0.317, 2.795, 8.524], [5.202, 8.842, 10.29], [1.046, 0.805, 14.855], [9.375, 7.399, 7.575], [2.1, 6.208, 7.124], [9.219, 7.242, 5.958], [4.06, 9.236, 6.284], [2.875, 1.327, 7.329], [0.53, 1.384, 13.313], [3.12, 4.274, 8.549], [8.546, 5.795, 5.633], [7.478, 3.71, 11.933], [6.353, 9.858, 12.374], [1.636, 7.568, 6.351], [7.968, 7.905, 11.706], [5.764, 4.244, 8.524], [7.548, 3.53, 10.344], [3.598, 2.175, 11.352], [8.265, 1.59, 6.46], [4.051, 8.286, 9.282], [0.544, 6.76, 10.665], [4.611, 3.054, 10.444], [7.698, 10.108, 10.166], [0.289, 7.352, 5.425], [3.415, 0.221, 6.285], [9.74, 5.973, 11.236], [2.683, 8.751, 10.045], [9.588, 9.929, 8.289], [7.5, 5.289, 12.302], [4.234, 0.676, 11.43], [9.085, 10.225, 12.366], [7.849, 1.303, 8.039], [10.303, 8.498, 8.339], [2.657, 5.803, 8.599], [1.422, 5.874, 9.653], [7.112, 9.356, 7.657], [8.732, 4.411, 6.451], [4.313, 8.902, 7.836], [8.168, 8.371, 5.424], [1.043, 1.737, 9.556], [4.38, 4.358, 14.348], [10.435, 8.054, 9.885], [4.19, 2.051, 7.975], [7.878, 3.098, 5.959], [4.34, 10.163, 19.028], [7.616, 9.142, 17.205], [4.02, 9.865, 16.936], [9.449, 4.407, 15.378], [0.746, 4.213, 24.575], [4.25, 3.159, 20.825], [4.248, 4.214, 24.576], [0.747, 9.463, 24.576], [9.499, 1.804, 22.566], [2.842, 9.012, 19.736], [0.776, 5.817, 20.846], [7.748, 9.462, 24.575], [7.778, 9.78, 19.038], [2.398, 2.048, 17.034], [6.062, 7.093, 20.407], [4.249, 9.462, 24.576], [2.38, 7.225, 20.49], [5.998, 9.779, 22.756], [5.996, 1.806, 22.566], [9.499, 9.779, 22.755], [0.724, 0.666, 20.923], [6.179, 0.635, 18.973], [0.626, 4.662, 19.025], [2.497, 8.312, 24.147], [4.244, 7.022, 24.513], [9.527, 3.339, 18.729], [9.499, 3.062, 24.148], [3.991, 1.917, 18.602], [4.248, 5.647, 23.046], [7.75, 4.213, 24.576], [7.75, 7.02, 24.516], [4.249, 1.772, 24.523], [9.446, 7.256, 20.43], [2.497, 4.531, 22.757], [7.475, 1.904, 14.815], [4.193, 6.345, 20.858], [9.499, 4.526, 22.753], [5.998, 3.062, 24.149], [9.499, 8.311, 24.147], [9.464, 0.609, 18.858], [0.748, 7.02, 24.52], [4.249, 0.4, 23.05], [2.492, 7.058, 22.562], [7.751, 5.839, 20.901], [0.749, 1.772, 24.522], [0.519, 1.971, 15.915], [7.736, 4.636, 19.012], [0.718, 9.774, 19.298], [2.5, 1.81, 22.568], [5.542, 8.617, 19.167], [9.488, 1.952, 20.377], [2.498, 3.064, 24.151], [0.997, 3.192, 20.344], [4.23, 0.557, 20.882], [2.672, 2.065, 20.491], [5.999, 4.53, 22.758], [5.999, 7.055, 22.564], [5.987, 2.081, 20.443], [0.656, 8.373, 20.792], [1.916, 0.87, 18.592], [7.829, 0.688, 20.932], [7.749, 0.397, 23.049], [0.747, 5.649, 23.046], [7.71, 8.373, 20.553], [2.114, 4.564, 13.779], [7.748, 1.77, 24.518], [0.749, 0.399, 23.049], [1.114, 6.668, 16.373], [7.75, 5.646, 23.047], [9.501, 7.055, 22.564], [5.998, 8.312, 24.146], [2.499, 9.783, 22.759], [5.015, 2.222, 14.65], [8.91, 2.517, 16.613], [8.659, 2.918, 12.816], [2.66, 1.143, 15.148], [0.139, 3.7, 13.787], [4.376, 2.994, 16.67], [9.45, 5.87, 18.915], [7.705, 3.17, 20.482], [6.595, 7.206, 16.863], [4.875, 2.801, 17.932], [1.909, 6.464, 18.601], [1.317, 8.631, 17.66], [0.416, 9.886, 15.052], [2.891, 5.398, 15.875], [3.324, 4.008, 13.609], [8.591, 5.249, 16.009], [7.761, 4.6, 16.96], [1.513, 7.281, 11.864], [1.455, 7.281, 17.507], [5.97, 3.26, 18.573], [7.582, 2.409, 13.626], [1.277, 9.854, 12.003], [9.797, 8.368, 16.293], [6.32, 6.051, 18.754], [4.23, 7.469, 16.188], [4.029, 8.664, 16.527], [1.841, 3.858, 17.571]]}, "structure_after_r2SCAN": {"cell_angstrom": [10.5, 10.5, 30.0], "elements": "Si O Si O O O O O O Si O O O O Si Si O Si O Si O O O O Si O Si Si O O Si O O Si Si Si O O O Si O Si O O O Si Si Si Si O O O O O O O O O O O Si Si O O Si O O Si O O O O Hf O O O O O O O O O O O Hf Hf Hf O Hf O O O O O Hf Hf O O Hf O Hf O O O Hf O O O O Hf Hf O O Hf O O O O Hf Hf O O Hf Hf O O Hf O O Hf O O O Hf Hf O O O Hf O Hf O Hf O Ca Ca O O Ca O O O Ca B O O O Ca B B O O B O B O Ca O O B O", "tags": "111010101100101011100001100001100000100110101101111001101110001000011100111121222112111212221112212122221211222122212111211211122111122112212222111111111111111111111111111", "positions_angstrom": [[4.852, 9.714, 11.652], [10.422, 1.078, 10.561], [2.268, 8.663, 11.623], [9.895, 1.526, 6.352], [6.335, 2.813, 12.786], [2.95, 8.216, 5.63], [3.68, 8.863, 12.431], [3.954, 6.67, 9.054], [8.229, 6.464, 15.708], [0.002, 0.354, 12.04], [7.539, 0.433, 5.583], [5.524, 9.154, 5.555], [9.351, 8.541, 18.817], [8.316, 4.594, 7.995], [7.752, 9.494, 11.649], [4.426, 3.384, 8.878], [3.422, 2.803, 12.818], [7.212, 4.599, 9.15], [2.139, 2.299, 10.586], [0.412, 2.685, 6.895], [1.203, 8.597, 7.541], [1.874, 0.763, 8.519], [1.94, 2.366, 6.478], [7.342, 6.07, 9.851], [8.115, 6.358, 11.258], [10.326, 4.081, 6.33], [7.068, 9.426, 6.025], [8.041, 10.284, 8.625], [0.317, 2.795, 8.524], [5.174, 8.858, 10.29], [0.911, 0.691, 14.8], [9.375, 7.399, 7.575], [2.1, 6.208, 7.124], [9.219, 7.242, 5.958], [4.06, 9.236, 6.284], [2.875, 1.327, 7.329], [0.461, 1.328, 13.26], [3.12, 4.274, 8.549], [8.546, 5.795, 5.633], [7.436, 3.694, 11.941], [6.314, 9.846, 12.367], [1.636, 7.568, 6.351], [7.919, 7.886, 11.688], [5.764, 4.244, 8.524], [7.538, 3.521, 10.346], [3.561, 2.184, 11.36], [8.265, 1.59, 6.46], [4.041, 8.285, 9.283], [0.527, 6.739, 10.655], [4.582, 3.05, 10.443], [7.658, 10.096, 10.151], [0.289, 7.352, 5.425], [3.415, 0.221, 6.285], [9.712, 5.963, 11.202], [2.664, 8.73, 10.029], [9.588, 9.929, 8.289], [7.481, 5.274, 12.299], [4.191, 0.68, 11.43], [9.04, 10.19, 12.328], [7.849, 1.303, 8.039], [10.303, 8.498, 8.339], [2.657, 5.803, 8.599], [1.407, 5.863, 9.632], [7.112, 9.356, 7.657], [8.732, 4.411, 6.451], [4.313, 8.902, 7.836], [8.168, 8.371, 5.424], [1.027, 1.727, 9.554], [4.255, 4.423, 14.312], [10.432, 8.044, 9.876], [4.19, 2.051, 7.975], [7.878, 3.098, 5.959], [4.12, 10.092, 18.945], [7.41, 9.057, 17.101], [3.784, 9.79, 16.85], [9.226, 4.27, 15.374], [0.524, 4.112, 24.488], [4.029, 3.074, 20.744], [4.025, 4.112, 24.488], [0.525, 9.361, 24.489], [9.277, 1.702, 22.479], [2.633, 8.918, 19.643], [0.555, 5.729, 20.75], [7.525, 9.36, 24.488], [7.544, 9.693, 18.946], [2.186, 1.98, 16.988], [5.842, 7.027, 20.326], [4.026, 9.36, 24.488], [2.168, 7.134, 20.403], [5.776, 9.678, 22.669], [5.774, 1.704, 22.479], [9.276, 9.677, 22.668], [0.482, 0.575, 20.832], [5.961, 0.585, 18.863], [0.384, 4.589, 18.949], [2.274, 8.21, 24.059], [4.022, 6.92, 24.426], [9.288, 3.273, 18.676], [9.276, 2.961, 24.061], [3.767, 1.85, 18.504], [4.026, 5.545, 22.958], [7.528, 4.111, 24.489], [7.528, 6.919, 24.429], [4.027, 1.67, 24.436], [9.228, 7.179, 20.348], [2.275, 4.429, 22.67], [7.298, 1.815, 14.768], [3.978, 6.273, 20.758], [9.276, 4.425, 22.666], [5.776, 2.96, 24.062], [9.276, 8.209, 24.06], [9.221, 0.555, 18.74], [0.526, 6.919, 24.433], [4.027, 0.298, 22.963], [2.27, 6.956, 22.475], [7.524, 5.754, 20.807], [0.526, 1.67, 24.434], [0.299, 1.82, 15.849], [7.499, 4.566, 18.96], [0.506, 9.689, 19.222], [2.277, 1.708, 22.481], [5.346, 8.572, 19.096], [9.255, 1.857, 20.298], [2.276, 2.962, 24.063], [0.783, 3.106, 20.243], [4.015, 0.472, 20.789], [2.45, 1.99, 20.432], [5.777, 4.428, 22.671], [5.776, 6.953, 22.477], [5.769, 1.994, 20.378], [0.447, 8.282, 20.706], [1.703, 0.785, 18.516], [7.61, 0.588, 20.833], [7.527, 0.295, 22.961], [0.525, 5.547, 22.959], [7.498, 8.29, 20.47], [1.968, 4.527, 13.747], [7.526, 1.669, 24.431], [0.527, 0.298, 22.962], [0.89, 6.582, 16.279], [7.528, 5.544, 22.959], [9.279, 6.953, 22.477], [5.776, 8.21, 24.059], [2.277, 9.681, 22.672], [4.894, 2.286, 14.659], [8.698, 2.384, 16.627], [8.567, 2.849, 12.829], [2.5, 1.09, 15.105], [0.046, 3.56, 13.917], [4.129, 3.032, 16.63], [9.222, 5.804, 18.816], [7.478, 3.083, 20.416], [6.377, 7.124, 16.753], [4.634, 2.781, 17.884], [1.697, 6.374, 18.502], [1.096, 8.541, 17.574], [0.304, 9.753, 14.903], [2.711, 5.33, 15.898], [3.204, 4.039, 13.588], [8.357, 5.136, 15.958], [7.51, 4.506, 16.9], [1.505, 7.247, 11.848], [1.234, 7.194, 17.418], [5.722, 3.222, 18.531], [7.452, 2.367, 13.607], [1.222, 9.816, 11.927], [9.598, 8.261, 16.21], [6.116, 6.01, 18.667], [3.992, 7.399, 16.103], [3.774, 8.587, 16.455], [1.562, 3.774, 17.466]]}, "run_times": ["melt and quench of 2 cells with the learned potential PET-MAD, 64 runs (171 atoms): 2,069 to 6,524 s each on 4 vCPUs (AMD EPYC, Intel Xeon).", "r²SCAN relaxation, 128 runs (171 atoms): 123 to 849 s each on 16 vCPUs (AMD EPYC, Intel Xeon).", "HSE06 single point, 4 runs (171 atoms): 473 to 707 s each on 16 vCPUs (AMD EPYC)."]}